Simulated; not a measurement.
{"formula": "MgPd5Te", "space_group": "P4/mmm", "property": "optical response and colour of a metal", "method": {"name": "r²SCAN", "program": "dft", "known_error": "In our tests on 21 metals, its reflectance near 633 nm missed the measured one by 4 percentage points in the median, but by 19 to 28 in copper, TiN and AuAl₂, and in an earlier test by 38 in VN."}, "notes": ["The spectrum is that of independent particles, without local fields or spin–orbit coupling. The free electrons' damping isn't calculated, but taken as 0.1 eV. The transitions between bands are smeared by 0.1 eV, and their lifetimes, which would smooth peaks and dips, are left out.", "A reflectance is a flat surface's at normal incidence, and the colour is that of its mirror reflection in daylight. They and ε are means over polarisations. The film is free-standing and has that mean ε, and the sunlight is AM1.5G. The sphere is far smaller than the wavelength, and a value for a range is a mean over photon energy.", "The lowest plasmon is taken as the first energy at which ε₁ rises through zero with an ε₂ under 2, or under 5 if that zero is sharp."], "values": {"unscreened_plasma_energy_of_free_electrons_eV": 3.38, "least_unscreened_plasma_energy_over_polarisations_eV": 3.0, "polarisation_of_plasmon_and_onset": "along c", "lowest_plasmon_eV": null, "interband_onset_eV": null, "reflectance_percent": {"450 nm": 58, "550 nm": 62, "633 nm": 66, "650 nm": 68}, "permittivity_at_633_nm": {"ε1": -11, "ε2": 20}, "interband_ε2": {"0.5 eV": 22, "0.75 eV": 29, "1 eV": 49, "1.25 eV": 68, "1.5 eV": 49, "2 eV": 20, "3 eV": 10, "5 eV": 5.0}, "plasmonic_quality_−ε1/ε2_at_633_nm": 0.52, "colour_CIELAB": {"L*": 83, "a*": 0, "b*": 3, "C*": 3}, "sunlight_absorbed_by_an_opaque_piece_percent": 35, "daylight_through_a_10_nm_film_percent": 22, "width_of_hyperbolic_range_eV": 0.0, "absorption_of_a_small_sphere_in_water_um2_per_um3": {"400 to 700 nm": 17, "700 to 1350 nm": 2.5}, "mean_interband_ε2_from_800_to_2500_nm": 46}, "structure": {"cell": {"a": 4.028, "c": 7.32}, "sites": [["Mg", "1a", 0, 0, 0], ["Pd", "1c", 0.5, 0.5, 0], ["Pd", "4i", 0, 0.5, 0.2618], ["Te", "1d", 0.5, 0.5, 0.5]], "relaxed_in": "r²SCAN", "starting_structure": "a calculated one, made by putting other elements into a structure from the Materials Project or the Crystallography Open Database and relaxing it with the learned potential PET-OMat"}, "ground_state": {"method": "r²SCAN", "program": "dft", "energy_above_hull_meV_per_atom": 0, "magnetic_order": "none"}, "notes_on_the_results": {"notes": ["The free electrons' plasma energy is 3.38 eV (3.0 across c and 4.0 along c). The plasmon is given for light polarised along c, where the crystal conducts best. That polarisation's ε₁ first rises through zero at 0.61 eV, but with an ε₂ of 31 that is too damped to count as a plasmon. That polarisation has no plasmon up to 24 eV.", "Up to 8 eV, the mean ε₂ of the transitions between bands has a local peak of 71 at 1.2 eV. For light polarised along c, the ε₂ of the transitions between bands is already over 1 at 0.3 eV, the lowest energy that is looked at, so no onset is given.", "At 633 nm, depending on the polarisation, it reflects 64% across c and 69% along c, a contrast of 5 points.", "The absorption of a small sphere of it in water has no strong, clear peak between 0.5 and 5 eV, but rises to 84 μm² per μm³ by 5 eV. The sphere's plasmon needs ε₁ near −3.5 and a small ε₂.", "From 6.82 eV to 8 eV, the highest that is looked at, ε₁ is negative for one polarisation and positive for another, and that is the widest of several such stretches. But to count as hyperbolic it has to be larger in size than ε₂ in both, and no such range is 0.05 eV wide. Within that stretch it comes nearest at 7.16 eV, where ε is 0.48 + 3.3i across c and −0.60 + 3.7i along c."]}, "run_times": {"this_property": ["r²SCAN single point with independent-particle optics (7 atoms, 486 k-points, 120 bands, k·p interpolation between the k-points): 76 s on 4 vCPUs (AMD EPYC)."]}}